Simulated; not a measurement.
{"formula": "Sc8RuIr2", "space_group": "C2/m", "property": "electric field gradients and quadrupole couplings", "method": {"name": "r²SCAN", "program": "dft", "known_error": "These runs use's own PAW data, which differ from the ground state's."}, "notes": ["The gradients are for atoms at rest. Vzz is the tensor's principal value of largest size. A coupling is the size of eQVzz/h, for the isotope's tabulated quadrupole moment Q (Stone, IAEA, INDC(NDS)-0833, 2021). A site's number counts its element's sites in the structure's order.", "Spin–orbit coupling is left out, which can move the gradients at and beside Ir. In our tests it moved some heavy elements' by next to nothing, and Bi's in Bi₂Se₃ by over half."], "caution": "Some of these results are doubtful; see the notes after them.", "structure": {"cell": {"a": 15.87, "b": 4.61, "c": 6.404, "beta": 108.51}, "sites": [["Sc", "4i", 0.0992, 0, 0.4524], ["Sc", "4i", 0.1653, 0, 0.956], ["Sc", "4i", 0.3012, 0, 0.7028], ["Sc", "4i", 0.4716, 0, 0.2087], ["Ru", "2a", 0, 0, 0], ["Ir", "4i", 0.3177, 0, 0.3094]], "relaxed_in": "r²SCAN", "starting_structure": "a calculated one from the Alexandria database"}, "values": {"sites": {"Sc1": {"Vzz_1e21_V_per_m2": 4.7, "asymmetry": 0.61, "isotope": "45Sc", "quadrupole_coupling_size_MHz": 25.0, "highest_NQR_line_MHz": 5.15}, "Sc2": {"Vzz_1e21_V_per_m2": 1.57, "asymmetry": 0.94, "isotope": "45Sc", "quadrupole_coupling_size_MHz": 8.35, "highest_NQR_line_MHz": 1.62}, "Sc3": {"Vzz_1e21_V_per_m2": -0.93, "asymmetry": 0.78, "isotope": "45Sc", "quadrupole_coupling_size_MHz": 4.92, "highest_NQR_line_MHz": 0.986}, "Sc4": {"Vzz_1e21_V_per_m2": 3.27, "asymmetry": 0.81, "isotope": "45Sc", "quadrupole_coupling_size_MHz": 17.4, "highest_NQR_line_MHz": 3.47}, "Ru": {"Vzz_1e21_V_per_m2": 6.51, "asymmetry": 0.82, "isotope": "101Ru", "quadrupole_coupling_size_MHz": 72.5, "highest_NQR_line_MHz": 19.7}, "Ir": {"Vzz_1e21_V_per_m2": -22.9, "asymmetry": 0.83, "Vzz_axis": "along b", "isotope": "191Ir", "quadrupole_coupling_size_MHz": 451, "highest_NQR_line_MHz": 250}}}, "ground_state": {"method": "r²SCAN", "program": "dft", "energy_above_hull_meV_per_atom": 41, "magnetic_order": "none"}, "notes_on_the_results": {"notes": ["By Löwdin's projections in the DFT code, Ir's d orbitals hold 8.12 electrons, and dxy + dx²−y² − (dxz + dyz)/2 − dz² is +0.05, with z along the axis of Vzz. These counts move charge from anions to cations, so they compare only between sites with like neighbours, and to about 0.03 electron. A positive imbalance makes Vzz more positive, but uneven p orbitals, which aren't counted, often outweigh it.", "The gradient at Ir is less sure than the known error says.", "At Sc1, Sc2, Sc3, Sc4 and Ru, a coarser mesh of k-points may change the gradient by up to a quarter, or by 0.04 × 10²¹ V/m² where it is small.", "Where the asymmetry is near 1, Vzz's sign and axis say little."]}, "run_times": {"this_property": ["r²SCAN single point with electric field gradients (11 atoms, 972 k-points): 2.1 min on 4 vCPUs (Intel Xeon).", "r²SCAN single point with electric field gradients on a coarser k-mesh as a check (11 atoms, 432 k-points): 74 s on 4 vCPUs (Intel Xeon).", "r²SCAN single point (11 atoms, 432 k-points): 19 s on 16 vCPUs (AMD EPYC).", "Together these used 18 vCPU-minutes."]}}